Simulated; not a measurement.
{"defect": "H in place of O", "place": "1.2 Å from the electrode's outer plane at interface 1", "stack": "orthorhombic Hf₀.₅Zr₀.₅O₂ between W(001) electrodes with 6.0 more O per nm²", "series": ["H in place of O, in a stack of orthorhombic Hf₀.₅Zr₀.₅O₂ between W(001) electrodes with 6.0 more O per nm², by its depth", "Impurities in place of O at interface 1, in a stack of orthorhombic Hf₀.₅Zr₀.₅O₂ between W(001) electrodes with 6.0 more O per nm², by the element", "H in place of O at the interface, for orthorhombic Hf₀.₅Zr₀.₅O₂ between electrodes, by the electrode"], "model": "The clean cell has 274 atoms and an area of 133 Å², with sides of 11.4 and 11.7 Å. It repeats the electrode and the oxide with no vacuum, so it's a shorted capacitor with two interfaces, whose outer planes of metal are 18.6 Å apart. The electrode is 6 atomic planes of bcc W(001). It's strained by +3.0% and −1.2% in the plane, to fit the oxide, which has r²SCAN's lattice. The oxide has 8 O atoms beyond its formula for each interface. Its interior is polarised across the layers, from interface 2 towards interface 1, and its planes of Hf and Zr alternate. From interface 1 to 2, its planes of 10 cations have 18, 20, 20, 20, 20, 20 and 18 O atoms before, between and after them. The learned potential PET-MAD annealed its faces from 2200 K, with springs that kept the electrode whole and the layers from mixing. r²SCAN took the lowest of 3 such stacks, tried 14 local disturbances on it (none of the last round lowered it by over 0.06 eV), and relaxed its atoms and period. It is one model, and a real interface has many structures. ", "method": "Plane-wave PAW DFT, with waves that fade out about a cutoff of 510 eV and end at 561, a shifted 2×2×1 k-mesh and 0.2 eV of Gaussian smearing, extrapolated to none. The meta-GGA r²SCAN relaxed all the atoms. The screened hybrid HSE06, the meta-GGA LAK and the GGA PBEsol are single points on its structures. Each functional's last run had a search for lower electronic states, and a free spin unless a note says otherwise. A hybrid gives the oxide the widest gap of these, and is the least suited to the metal. The learned potential PET-MAD relaxed 14 starts at this site. r²SCAN relaxed 3 of the resulting forms. Before r²SCAN's lowest form was chosen, another learned potential relaxed 64 distortions of the best so far, and r²SCAN relaxed 3 of the new forms that it gave. The lattice is the clean stack's. Every formation energy includes r²SCAN's step to a 4×4×1 mesh, which is −0.02 eV. The oxide's band edges are its bulk's in the same functional, lined up by the potential at its inner atoms. The cell is neutral, so any charge on the defect comes from the electrodes, whose Fermi level sets it. Every value is for this cell's 7.5 × 10¹³ defects per cm², with no correction to a lone defect. Inside the oxide that density favours smaller charges, lowers a positive defect's levels and raises a negative one's. No value has vibrations or temperature.", "known_errors": "Against 10 measured barriers for electrons, in stacks with stoichiometric interfaces, HSE06 was 1.34 eV off on average (42% of their size), mostly too low. That failed our check, as it did no better between like cases than predicting no change. Against 8 measured barriers for electrons, in stacks with oxidised interfaces, HSE06 was 0.80 eV off on average (25% of their size), mostly too low. That failed our check, as it did no better between like cases than predicting no change. A defect's shift of the barrier had the measured sign in 9 of 9 cases in HSE06, as a median over sites, though 7 of those medians were under 0.1 eV. No formation energy or size of a shift was checked. Where this model's barriers differ from a real gate's, a defect inside the oxide can take another charge there, and its energy differs by about its charge times that. In r²SCAN, doubling the cell's area (at one k-point) lowered the formation energies of charged defects inside the oxide by 0.07 to 0.21 eV in HfO₂ (four cases, averaging 3.5% of their mean size) and by 0.4 to 0.5 eV in SiO₂ (three, 23%). It moved two in amorphous Al₂O₃ by −0.1 and +0.7 eV, the second of which had rebuilt the small cell's glass, and two at an interface by up to 0.06 eV. A harder search, from other random starts, agreed within 0.02 eV in 22 of 23 sampled cases, and lowered one O vacancy in a glass by 1.4 eV (23%). Both used only PET-MAD. Further starts from another learned potential lowered 5 of 50 cases by over 0.1 eV, by a median of 0.4 eV (19%) and up to 4.8, and the method says whether this case had those. No search annealed, so a lower form can still be missed, above all in a glass.", "notes": ["In r²SCAN O265 has left its site, 1.5 Å from the electrode's outer plane at interface 1, for a place 2.1 Å away and 1.6 Å from the electrode's outer plane at interface 1. So the values are of the defect together with that rearrangement.", "In r²SCAN the bonding also changed over 5 Å from the defect (Zr90–O109), which is particular to this model, and the bands' shifts include that dipole.", "In LAK the spins of far atoms differ from the clean stack's, which adds noise to that energy."], "conventions": "A formation energy exchanges atoms with H₂ molecules and O₂ molecules. Edges and peaks count from the Fermi level, and the near atoms' places from the defect, with z rising through the oxide from interface 1 to 2. The barrier runs from the Fermi level to the oxide's conduction edge. The bands' shift fades towards a far electrode because the two are shorted. The barrier's shift follows that of the bands back to the nearer interface, and a positive one raises the electrode's effective work function. A peak is one in the density of Kohn–Sham states on the oxide's atoms near the defect, between −5 and +2.8 eV, and isn't a charge transition level. An orbital of both spins that lay wholly on those atoms would count as two states.", "the_site_in_the_clean_stack_in_r²SCAN": [{"atom": "O83", "bonds_angstrom": ["Zr 2.04", "Zr 2.05", "W 2.13"], "bader_charge": -1.27}], "electron_barrier_of_the_clean_interface_eV": {"HSE06": 1.6, "LAK": 1.27, "r²SCAN": 1.24, "PBEsol": 1.06}, "agreement_of_the_functionals": {"formation_energy": "the same sign in all, with a spread of 0.38 eV, or 11% of its mean size", "shift_of_the_barrier": "the same sign in all, with a spread of 0.04 eV, or 55% of its mean size"}, "relaxed_structure": {"r²SCAN": {"bonds_angstrom": {"H275": {"W71": 1.97, "W67": 2.02, "Zr94": 2.36}}, "new_bonds_between_host_atoms_angstrom": {"W72–O265": 2.12, "Zr90–O265": 2.56, "Zr95–O114": 2.6}, "broken_bonds_angstrom": {"W67–O265": 4.16, "W74–O85": 3.27, "Zr90–O109": 3.05}, "largest_move_of_a_host_atom_angstrom": {"within 5 Å": 2.08, "beyond": 0.24}, "near_atoms_angstrom": {"H275": [0.0, 0.0, 0.0], "W71": [-1.08, -1.17, -1.17], "W67": [0.88, 1.5, -1.02], "Zr94": [-0.56, -1.24, 1.93], "O262": [-2.09, -1.17, 0.55], "O84": [0.34, -2.46, 0.57], "O85": [1.49, 1.92, 0.89], "W55": [1.11, -0.69, -2.67], "O100": [-1.2, 0.77, 2.79], "W56": [-1.51, 1.05, -2.61], "O261": [2.97, -1.24, 0.52], "O114": [0.93, -0.53, 3.18], "Zr95": [2.86, 0.44, 1.73], "W70": [1.32, -3.04, -1.17], "W77": [3.37, -0.15, -1.18], "O265": [-2.99, 1.98, 0.43], "Zr91": [-1.93, 2.61, 2.09]}}}, "other_minima_without_the_electronic_search": {"r²SCAN": [{"eV_higher": 0.55, "bonded_to": "two W and one Zr"}, {"eV_higher": 0.79, "bonded_to": "three W"}, {"eV_higher": 1.02, "bonded_to": "two W and one Zr"}]}, "electrons": {"HSE06": {"oxide_edges_nearest_the_defect_in_the_clean_stack_eV": {"valence": -3.97, "conduction": 1.6}, "those_edges_as_the_layer_of_defects_shifts_them_eV": {"valence": -4.0, "conduction": 1.56}, "peaks_that_it_adds_in_that_gap": "none found", "bader_electrons_gained_by_the_electrode": 0.49, "bader_charges": {"H275": -0.51, "W71": 0.63, "W67": 0.56, "Zr94": 2.63}, "their_changes_from_the_clean_stack": {"W71": 0.05, "W67": -0.5, "Zr94": -0.06}, "spin_on_the_near_atoms_muB": 0.0, "shift_of_the_oxide's_bands_eV_by_distance_from_that_interface": {"4 Å": -0.04, "7 Å": -0.08, "10 Å": -0.07, "12 Å": -0.06, "15 Å": -0.05}}, "LAK": {"oxide_edges_nearest_the_defect_in_the_clean_stack_eV": {"valence": -3.31, "conduction": 1.27}, "those_edges_as_the_layer_of_defects_shifts_them_eV": {"valence": -3.33, "conduction": 1.24}, "peaks_that_it_adds_in_that_gap": "none found", "bader_electrons_gained_by_the_electrode": 0.44, "bader_charges": {"H275": -0.56, "W71": 0.65, "W67": 0.58, "Zr94": 2.62}, "their_changes_from_the_clean_stack": {"W71": 0.08, "W67": -0.49, "Zr94": -0.06}, "spin_on_the_near_atoms_muB": 0.0, "shift_of_the_oxide's_bands_eV_by_distance_from_that_interface": {"4 Å": -0.04, "7 Å": -0.07, "10 Å": -0.07, "12 Å": -0.05, "15 Å": -0.05}}, "r²SCAN": {"oxide_edges_nearest_the_defect_in_the_clean_stack_eV": {"valence": -3.21, "conduction": 1.24}, "those_edges_as_the_layer_of_defects_shifts_them_eV": {"valence": -3.23, "conduction": 1.22}, "peaks_that_it_adds_in_that_gap": "none found", "bader_electrons_gained_by_the_electrode": 0.45, "bader_charges": {"H275": -0.52, "W71": 0.63, "W67": 0.56, "Zr94": 2.58}, "their_changes_from_the_clean_stack": {"W71": 0.05, "W67": -0.48, "Zr94": -0.06}, "spin_on_the_near_atoms_muB": 0.0, "shift_of_the_oxide's_bands_eV_by_distance_from_that_interface": {"4 Å": -0.03, "7 Å": -0.07, "10 Å": -0.06, "12 Å": -0.05, "15 Å": -0.04}}, "PBEsol": {"oxide_edges_nearest_the_defect_in_the_clean_stack_eV": {"valence": -2.81, "conduction": 1.06}, "those_edges_as_the_layer_of_defects_shifts_them_eV": {"valence": -2.83, "conduction": 1.05}, "peaks_that_it_adds_in_that_gap": "none found", "bader_electrons_gained_by_the_electrode": 0.45, "bader_charges": {"H275": -0.46, "W71": 0.61, "W67": 0.53, "Zr94": 2.46}, "their_changes_from_the_clean_stack": {"W71": 0.04, "W67": -0.47, "Zr94": -0.07}, "spin_on_the_near_atoms_muB": 0.0, "shift_of_the_oxide's_bands_eV_by_distance_from_that_interface": {"4 Å": -0.02, "7 Å": -0.05, "10 Å": -0.04, "12 Å": -0.04, "15 Å": -0.03}}}, "run_times": ["search of the defect's forms with the learned potential PET-MAD (274 atoms): 151 s on 16 vCPUs (Intel Xeon).", "relaxation with r²SCAN, 7 runs (274 atoms): 97 to 509 s each on 32 vCPUs (AMD EPYC, Intel Xeon).", "single point with r²SCAN, 4 runs (274 atoms): 347 to 1,053 s each on 32 vCPUs (AMD EPYC, Intel Xeon).", "relaxations with a learned potential, and not DFT (274 atoms): 14 s on one shared H100.", "single point with HSE06 (274 atoms): 322 s on one H200.", "single point with HSE06 (274 atoms): 320 s on one H100.", "single point with LAK, 2 runs (274 atoms): 4,213 to 4,591 s each on 32 vCPUs (AMD EPYC).", "single point with PBEsol, 2 runs (274 atoms): 509 to 609 s each on 32 vCPUs (AMD EPYC)."]}